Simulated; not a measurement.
{"formula": "Ti3CoC", "space_group": "Cmcm", "property": "magnetic ground state among collinear orders", "method": {"name": "r²SCAN", "program": "dft", "known_error": "On metals of V to Ni other than oxides and halides in our tests, it told rightly whether a magnet has a net moment or is an antiferromagnet in 82 of 96, made strong magnets' net moments 14% too large on average, and gave moments to 13 of 22 that have no magnetic order. Its competing phases and elements may have used any of our builds. Put on one zero, their energies agreed within 0.13 meV per atom in nine of ten, but about one magnetic run in fifty ended in another state."}, "notes": ["The moments are spins alone, and a site's is that within a sphere whose radius is about 0.4 of its atom's shortest bond.", "A label such as Ti1 counts that element's sites, in the structure's order.", "r²SCAN puts the magnetic metals Cr, Fe and Co too low in energy beside many of their compounds, so one that has been made can seem unstable, most of all where that element is among its competing phases.", "Plain r²SCAN's moments in the antiferromagnetic metals that we tested were about right where the measured ones are large, but 1 to 2 μB too high where those are about 2 μB or less. Plain r²SCAN also gives moments, small or large, to many metals that have no magnetic order."], "caution": "Some of these results are doubtful; see the notes after them.", "values": {"magnetic_order": "antiferromagnetic", "kind_of_order_is_decided_in_this_method": true, "net_moment_μB_per_formula_unit": 0.0, "site_moments_μB": {"Ti1": [0.1, -0.1], "Ti2": [0.13, -0.13], "Co": [0.87, -0.87]}, "list_of_orders": [{"order": "the ground state's order (spins opposed in none of the Co–Co pairs at 3.04 Å, none at 4.38 Å and all at 5.44 Å)", "energy_meV_per_magnetic_atom": -14.9}, {"order": "spins opposed in none of the Co–Co pairs at 3.04 Å, half at 4.38 Å and all at 5.44 Å", "energy_meV_per_magnetic_atom": -5.0}, {"order": "spins opposed in none of the Co–Co pairs at 3.04 Å, all at 4.38 Å and none at 5.44 Å", "energy_meV_per_magnetic_atom": -3.2}, {"order": "parallel spins", "energy_meV_per_magnetic_atom": 0}, {"order": "spins opposed in all of the Co–Co pairs at 3.04 Å, half at 4.38 Å and half at 5.44 Å (0.6 μB on Co)", "energy_meV_per_magnetic_atom": 18.8}]}, "structure": {"cell": {"a": 3.047, "b": 10.456, "c": 8.21}, "sites": [["Ti", "4c", 0, 0.0641, 0.25], ["Ti", "8f", 0, 0.3684, 0.061], ["Co", "4c", 0, 0.749, 0.25], ["C", "4a", 0, 0, 0]], "relaxed_in": "r²SCAN", "starting_structure": "a calculated one from the Alexandria database"}, "ground_state": {"method": "r²SCAN", "program": "dft", "energy_above_hull_meV_per_atom": 86}, "notes_on_the_results": {"notes": ["By their coarse meshes of k-points, the list's energies can be several meV off.", "Spins are parallel out to 4.38 Å, and opposed in all of the Co–Co pairs at 5.45 Å and in none at 6.09 Å. The spins form alternating (010) layers, 5.2 Å apart.", "This is the lowest state found from 11 collinear starts. The list's distances and energies, per Co, are from rougher runs with fewer k-points, on the structure relaxed from parallel spins. With the two compared states relaxed and with the full k-points, this state lies 15.0 meV per Co below parallel spins. The list leaves out further states, from +0.1 up."]}}